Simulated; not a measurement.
{"material": "amorphous Nd₀.₆Si₀.₄O₁.₇ on 4H-SiC", "family": "amorphous insulators on GaN and silicon carbide", "design": {"channel": "4H-SiC", "host": "Nd", "guest": "Si", "share": 0.4, "nitrogen": 0}, "what": "one periodic stack of amorphous Nd₀.₆Si₀.₄O₁.₇ and 4H-SiC(0001), with two interfaces", "formula": "Nd22C120H24O75Si135", "method": "Quenched from the melt with the learned potential PET-MAD, and partly relaxed in r²SCAN (our DFT code) with the channel's inner planes held. The barriers use this stack's line-up, HSE06 edges for the channel, and dielectric-dependent PBE0 edges for the vibrating glass. The channel is two mirrored halves, whose backs are capped with hydrogen and face each other across a gap.", "check_against_measurements": {"summary": "Barriers for holes were compared with 18 photoemission values from three groups, mostly of simple oxides on GaN. A change of insulator within one group's values was 0.63 eV off, against 1.03 eV for predicting no change, but among the metal oxides alone it was hardly better than predicting no change. Barriers for electrons failed the same check (1.6 eV off, no better than no change), and oxynitrides, the interface's own dipole and the other properties are unchecked.", "properties": {"barrier for holes": {"bar": "missed, with an error in a change of 0.63 eV, where 0.5 was allowed and predicting no change gives 1.03", "least_change_taken_as_resolved": "0.65 eV"}}, "failed": {"barrier for electrons": "an error in a change of 1.63 eV, against a bar of 0.50 and 1.60 for predicting no change"}}, "known_limit": "Against 12 measured cases on GaN and SiC, ten of this method's conduction edges were within about 0.8 eV, as often high as low. MgO's was about 3 eV too low, and that of an oxide of Al and Ti 1.5 eV too high. So a change in the barrier for electrons between insulators was no better than predicting none. Where our DFT code holds a lanthanide's 4f shell in the core, it uses pslibrary's PAW files with an added f projector. That projector was set by agreement with VASP, so a repeat in VASP isn't wholly independent.", "caveats": ["The learned potential treated Nd as La. DFT has Nd with its 4f shell in the core, so the edges leave out any 4f levels.", "By our own rule, a cell is partly crystallised if its cations' strongest Bragg peak is over half a perfect crystal's. Glassy ones have 0.15 to 0.4 of it, and some lie between.", "The hybrid's gaps of these glasses can miss those of real films by about 2 eV either way. Silica's is 9.9 eV against a measured 8.9 (Afanas'ev and Stesmans, 2000), and MgO's barriers on GaN are 2.3 eV for holes and 0.1 for electrons, against a measured 1.2 and 2.8 (Supardan and colleagues, 2019)."], "quench_ps": 13.8, "partly_crystallised": false, "strongest_bragg_peak_of_the_cations": 0.264, "barriers_ev": {"electrons": 0.374, "holes": 3.013}, "r2scan_gap_at_one_k_point_ev": 2.183, "largest_force_left_ev_angstrom": 0.442, "structure_from_learned_potential": {"lattice_angstrom": [[9.228, 5.328, 0.0], [-9.228, 5.328, 0.0], [0.0, 0.0, 46.846]], "sites_fractional": [["Si", 0.004, 0.5026, 0.5868], ["Si", 0.1595, 0.836, 0.5847], ["Si", 0.9986, 0.0055, 0.5844], ["Si", 0.1733, 0.3399, 0.5848], ["Si", 0.3359, 0.668, 0.5847], ["Si", 0.3272, 0.1649, 0.584], ["Si", 0.5001, 0.4953, 0.5847], ["Si", 0.6663, 0.8316, 0.5872], ["Si", 0.4914, 0.996, 0.5868], ["Si", 0.6595, 0.3286, 0.5847], ["Si", 0.8308, 0.6595, 0.585], ["Si", 0.8315, 0.1681, 0.5866], ["C", 0.1672, 0.6694, 0.5725], ["C", 0.3293, 0.9983, 0.5716], ["C", 0.1643, 0.1694, 0.5708], ["C", 0.3369, 0.5034, 0.5711], ["C", 0.5015, 0.8348, 0.5727], ["C", 0.4965, 0.33, 0.5706], ["C", 0.6662, 0.6656, 0.5725], ["C", 0.8293, 0.0005, 0.5725], ["C", 0.6621, 0.1624, 0.5729], ["C", 0.833, 0.4949, 0.5722], ["C", 0.9939, 0.8336, 0.5717], ["C", 0.0008, 0.3344, 0.573], ["Si", 0.1666, 0.667, 0.5316], ["Si", 0.333, 0.9995, 0.5313], ["Si", 0.1661, 0.1673, 0.5309], ["Si", 0.334, 0.5006, 0.531], ["Si", 0.5007, 0.8339, 0.5318], ["Si", 0.4995, 0.3328, 0.5309], ["Si", 0.6666, 0.6669, 0.5317], ["Si", 0.8321, 1.0, 0.5317], ["Si", 0.6657, 0.1654, 0.5319], ["Si", 0.8334, 0.4989, 0.5316], ["Si", 0.9988, 0.8334, 0.5313], ["Si", 0.9998, 0.3334, 0.5319], ["C", 0.1667, 0.5, 0.5179], ["C", 0.3333, 0.8333, 0.5179], ["C", 0.1667, 1.0, 0.5179], ["C", 0.3333, 0.3333, 0.5179], ["C", 0.5, 0.6667, 0.5179], ["C", 0.5, 0.1667, 0.5179], ["C", 0.6667, 0.5, 0.5179], ["C", 0.8333, 0.8333, 0.5179], ["C", 0.6667, 1.0, 0.5179], ["C", 0.8333, 0.3333, 0.5179], ["C", 0.0, 0.6667, 0.5179], ["C", 0.0, 0.1667, 0.5179], ["Si", 0.1667, 0.5, 0.4775], ["Si", 0.3333, 0.8333, 0.4775], ["Si", 0.1667, 1.0, 0.4775], ["Si", 0.3333, 0.3333, 0.4775], ["Si", 0.5, 0.6667, 0.4775], ["Si", 0.5, 0.1667, 0.4775], ["Si", 0.6667, 0.5, 0.4775], ["Si", 0.8333, 0.8333, 0.4775], ["Si", 0.6667, 1.0, 0.4775], ["Si", 0.8333, 0.3333, 0.4775], ["Si", 0.0, 0.6667, 0.4775], ["Si", 0.0, 0.1667, 0.4775], ["C", 0.1667, 0.6667, 0.464], ["C", 0.3333, 0.0, 0.464], ["C", 0.1667, 0.1667, 0.464], ["C", 0.3333, 0.5, 0.464], ["C", 0.5, 0.8333, 0.464], ["C", 0.5, 0.3333, 0.464], ["C", 0.6667, 0.6667, 0.464], ["C", 0.8333, 0.0, 0.464], ["C", 0.6667, 0.1667, 0.464], ["C", 0.8333, 0.5, 0.464], ["C", 0.0, 0.8333, 0.464], ["C", 0.0, 0.3333, 0.464], ["Si", 0.1667, 0.6667, 0.4237], ["Si", 0.3333, 0.0, 0.4237], ["Si", 0.1667, 0.1667, 0.4237], ["Si", 0.3333, 0.5, 0.4237], ["Si", 0.5, 0.8333, 0.4237], ["Si", 0.5, 0.3333, 0.4237], ["Si", 0.6667, 0.6667, 0.4237], ["Si", 0.8333, 0.0, 0.4237], ["Si", 0.6667, 0.1667, 0.4237], ["Si", 0.8333, 0.5, 0.4237], ["Si", 0.0, 0.8333, 0.4237], ["Si", 0.0, 0.3333, 0.4237], ["C", 1.0, 0.5, 0.4104], ["C", 0.1667, 0.8333, 0.4104], ["C", 0.0, 0.0, 0.4104], ["C", 0.1667, 0.3333, 0.4104], ["C", 0.3333, 0.6667, 0.4104], ["C", 0.3333, 0.1667, 0.4104], ["C", 0.5, 0.5, 0.4104], ["C", 0.6667, 0.8333, 0.4104], ["C", 0.5, 1.0, 0.4104], ["C", 0.6667, 0.3333, 0.4104], ["C", 0.8333, 0.6667, 0.4104], ["C", 0.8333, 0.1667, 0.4104], ["Si", 1.0, 0.5, 0.37], ["Si", 0.1667, 0.8333, 0.37], ["Si", 0.0, 0.0, 0.37], ["Si", 0.1667, 0.3333, 0.37], ["Si", 0.3333, 0.6667, 0.37], ["Si", 0.3333, 0.1667, 0.37], ["Si", 0.5, 0.5, 0.37], ["Si", 0.6667, 0.8333, 0.37], ["Si", 0.5, 1.0, 0.37], ["Si", 0.6667, 0.3333, 0.37], ["Si", 0.8333, 0.6667, 0.37], ["Si", 0.8333, 0.1667, 0.37], ["C", 0.1667, 0.6667, 0.3565], ["C", 0.3333, 0.0, 0.3565], ["C", 0.1667, 0.1667, 0.3565], ["C", 0.3333, 0.5, 0.3565], ["C", 0.5, 0.8333, 0.3565], ["C", 0.5, 0.3333, 0.3565], ["C", 0.6667, 0.6667, 0.3565], ["C", 0.8333, 0.0, 0.3565], ["C", 0.6667, 0.1667, 0.3565], ["C", 0.8333, 0.5, 0.3565], ["C", 0.0, 0.8333, 0.3565], ["C", 0.0, 0.3333, 0.3565], ["H", 0.1667, 0.6667, 0.3337], ["H", 0.3333, 0.0, 0.3337], ["H", 0.1667, 0.1667, 0.3337], ["H", 0.3333, 0.5, 0.3337], ["H", 0.5, 0.8333, 0.3337], ["H", 0.5, 0.3333, 0.3337], ["H", 0.6667, 0.6667, 0.3337], ["H", 0.8333, 0.0, 0.3337], ["H", 0.6667, 0.1667, 0.3337], ["H", 0.8333, 0.5, 0.3337], ["H", 0.0, 0.8333, 0.3337], ["H", 0.0, 0.3333, 0.3337], ["Si", 0.0018, 0.5049, 0.0016], ["Si", 0.1646, 0.8329, 0.9999], ["Si", 0.0044, 0.0076, 0.0005], ["Si", 0.1636, 0.339, 0.9998], ["Si", 0.3335, 0.6682, 0.0013], ["Si", 0.3361, 0.1683, 0.9983], ["Si", 0.4972, 0.4987, 0.9984], ["Si", 0.6653, 0.8363, 0.0021], ["Si", 0.4995, 0.0015, 0.003], ["Si", 0.6688, 0.3373, 0.9976], ["Si", 0.8392, 0.6749, 0.0006], ["Si", 0.8314, 0.1673, 0.9991], ["C", 0.1694, 0.6707, 0.0141], ["C", 0.331, 0.0003, 0.013], ["C", 0.1713, 0.1733, 0.0128], ["C", 0.3341, 0.5025, 0.0132], ["C", 0.4994, 0.8344, 0.0153], ["C", 0.5018, 0.3349, 0.0122], ["C", 0.6669, 0.6678, 0.0121], ["C", 0.8335, 0.0021, 0.0135], ["C", 0.6667, 0.1704, 0.013], ["C", 0.8325, 0.5041, 0.013], ["C", 0.0028, 0.8386, 0.0139], ["C", 0.9961, 0.3339, 0.0138], ["Si", 0.1674, 0.6675, 0.0542], ["Si", 0.3323, 0.0001, 0.0538], ["Si", 0.168, 0.1682, 0.0533], ["Si", 0.3334, 0.5, 0.0536], ["Si", 0.4997, 0.8332, 0.0548], ["Si", 0.5002, 0.3335, 0.053], ["Si", 0.6666, 0.6663, 0.0535], ["Si", 0.8336, 0.0008, 0.0539], ["Si", 0.6672, 0.1682, 0.0536], ["Si", 0.8324, 0.5002, 0.0536], ["Si", 0.0006, 0.8342, 0.054], ["Si", 0.9991, 0.3329, 0.0538], ["C", 0.1667, 0.5, 0.0671], ["C", 0.3333, 0.8333, 0.0671], ["C", 0.1667, 1.0, 0.0671], ["C", 0.3333, 0.3333, 0.0671], ["C", 0.5, 0.6667, 0.0671], ["C", 0.5, 0.1667, 0.0671], ["C", 0.6667, 0.5, 0.0671], ["C", 0.8333, 0.8333, 0.0671], ["C", 0.6667, 1.0, 0.0671], ["C", 0.8333, 0.3333, 0.0671], ["C", 0.0, 0.6667, 0.0671], ["C", 0.0, 0.1667, 0.0671], ["Si", 0.1667, 0.5, 0.1075], ["Si", 0.3333, 0.8333, 0.1075], ["Si", 0.1667, 1.0, 0.1075], ["Si", 0.3333, 0.3333, 0.1075], ["Si", 0.5, 0.6667, 0.1075], ["Si", 0.5, 0.1667, 0.1075], ["Si", 0.6667, 0.5, 0.1075], ["Si", 0.8333, 0.8333, 0.1075], ["Si", 0.6667, 1.0, 0.1075], ["Si", 0.8333, 0.3333, 0.1075], ["Si", 0.0, 0.6667, 0.1075], ["Si", 0.0, 0.1667, 0.1075], ["C", 0.1667, 0.6667, 0.121], ["C", 0.3333, 0.0, 0.121], ["C", 0.1667, 0.1667, 0.121], ["C", 0.3333, 0.5, 0.121], ["C", 0.5, 0.8333, 0.121], ["C", 0.5, 0.3333, 0.121], ["C", 0.6667, 0.6667, 0.121], ["C", 0.8333, 0.0, 0.121], ["C", 0.6667, 0.1667, 0.121], ["C", 0.8333, 0.5, 0.121], ["C", 0.0, 0.8333, 0.121], ["C", 0.0, 0.3333, 0.121], ["Si", 0.1667, 0.6667, 0.1613], ["Si", 0.3333, 0.0, 0.1613], ["Si", 0.1667, 0.1667, 0.1613], ["Si", 0.3333, 0.5, 0.1613], ["Si", 0.5, 0.8333, 0.1613], ["Si", 0.5, 0.3333, 0.1613], ["Si", 0.6667, 0.6667, 0.1613], ["Si", 0.8333, 0.0, 0.1613], ["Si", 0.6667, 0.1667, 0.1613], ["Si", 0.8333, 0.5, 0.1613], ["Si", 0.0, 0.8333, 0.1613], ["Si", 0.0, 0.3333, 0.1613], ["C", 1.0, 0.5, 0.1746], ["C", 0.1667, 0.8333, 0.1746], ["C", 0.0, 0.0, 0.1746], ["C", 0.1667, 0.3333, 0.1746], ["C", 0.3333, 0.6667, 0.1746], ["C", 0.3333, 0.1667, 0.1746], ["C", 0.5, 0.5, 0.1746], ["C", 0.6667, 0.8333, 0.1746], ["C", 0.5, 1.0, 0.1746], ["C", 0.6667, 0.3333, 0.1746], ["C", 0.8333, 0.6667, 0.1746], ["C", 0.8333, 0.1667, 0.1746], ["Si", 1.0, 0.5, 0.215], ["Si", 0.1667, 0.8333, 0.215], ["Si", 0.0, 0.0, 0.215], ["Si", 0.1667, 0.3333, 0.215], ["Si", 0.3333, 0.6667, 0.215], ["Si", 0.3333, 0.1667, 0.215], ["Si", 0.5, 0.5, 0.215], ["Si", 0.6667, 0.8333, 0.215], ["Si", 0.5, 1.0, 0.215], ["Si", 0.6667, 0.3333, 0.215], ["Si", 0.8333, 0.6667, 0.215], ["Si", 0.8333, 0.1667, 0.215], ["C", 0.1667, 0.6667, 0.2285], ["C", 0.3333, 0.0, 0.2285], ["C", 0.1667, 0.1667, 0.2285], ["C", 0.3333, 0.5, 0.2285], ["C", 0.5, 0.8333, 0.2285], ["C", 0.5, 0.3333, 0.2285], ["C", 0.6667, 0.6667, 0.2285], ["C", 0.8333, 0.0, 0.2285], ["C", 0.6667, 0.1667, 0.2285], ["C", 0.8333, 0.5, 0.2285], ["C", 0.0, 0.8333, 0.2285], ["C", 0.0, 0.3333, 0.2285], ["H", 0.1667, 0.6667, 0.2513], ["H", 0.3333, 0.0, 0.2513], ["H", 0.1667, 0.1667, 0.2513], ["H", 0.3333, 0.5, 0.2513], ["H", 0.5, 0.8333, 0.2513], ["H", 0.5, 0.3333, 0.2513], ["H", 0.6667, 0.6667, 0.2513], ["H", 0.8333, 0.0, 0.2513], ["H", 0.6667, 0.1667, 0.2513], ["H", 0.8333, 0.5, 0.2513], ["H", 0.0, 0.8333, 0.2513], ["H", 0.0, 0.3333, 0.2513], ["O", 0.7929, 0.9255, 0.6862], ["Nd", 0.849, 0.985, 0.9321], ["O", 0.0314, 0.8839, 0.9209], ["O", 0.1445, 0.103, 0.6832], ["O", 0.7963, 0.9138, 0.8657], ["Si", 0.1402, 0.9543, 0.8929], ["O", 0.9323, 0.3154, 0.6816], ["O", 0.1467, 0.8201, 0.9643], ["O", 0.67, 0.8289, 0.6231], ["Si", 0.8199, 0.9831, 0.7634], ["O", 0.8251, 0.2153, 0.8434], ["O", 0.1767, 0.5371, 0.805], ["Si", 0.2857, 0.7039, 0.812], ["O", 0.3445, 0.6721, 0.6202], ["Nd", 0.9504, 0.5984, 0.8637], ["O", 0.0073, 0.6783, 0.7473], ["O", 0.9752, 0.024, 0.7506], ["Nd", 0.3263, 0.6664, 0.8899], ["Nd", 0.6672, 0.528, 0.9296], ["O", 0.2916, 0.745, 0.8463], ["O", 0.4837, 0.405, 0.7003], ["O", 0.1818, 0.2883, 0.7802], ["Si", 0.6423, 0.5474, 0.7011], ["O", 0.3982, 0.2736, 0.8126], ["Nd", 0.4382, 0.5762, 0.653], ["O", 0.6395, 0.3072, 0.7896], ["O", 0.5163, 0.793, 0.6903], ["Si", 0.006, 0.7502, 0.9432], ["O", 0.291, 0.9637, 0.6778], ["O", 0.7933, 0.5431, 0.7092], ["O", 0.453, 0.7504, 0.8019], ["O", 0.2964, 0.9656, 0.8981], ["Nd", 0.9849, 0.3747, 0.7813], ["O", 0.1611, 0.112, 0.887], ["Nd", 0.048, 0.2631, 0.8688], ["O", 0.4938, 0.4935, 0.9636], ["O", 0.1565, 0.3542, 0.9657], ["Si", 0.6919, 0.2211, 0.8593], ["O", 0.0223, 0.8105, 0.6969], ["O", 0.4562, 0.3607, 0.7597], ["O", 0.14, 0.838, 0.6197], ["Nd", 0.4405, 0.2147, 0.6557], ["O", 0.6431, 0.3178, 0.6195], ["Nd", 0.4651, 0.4266, 0.8607], ["O", 0.3735, 0.0788, 0.7792], ["Si", 0.6962, 0.7499, 0.8779], ["O", 0.6752, 0.6098, 0.6692], ["Si", 0.6617, 0.8338, 0.7082], ["Si", 0.4676, 0.2498, 0.7818], ["Nd", 0.2536, 0.2779, 0.932], ["O", 0.5353, 0.6868, 0.863], ["O", 0.2248, 0.8085, 0.8002], ["O", 0.8184, 0.1084, 0.7834], ["Si", 0.9688, 0.6548, 0.7146], ["O", 0.0789, 0.8475, 0.865], ["O", 0.0011, 0.2127, 0.915], ["Nd", 0.8179, 0.4291, 0.6518], ["O", 0.008, 0.0162, 0.9662], ["O", 0.3029, 0.4434, 0.8924], ["Nd", 0.232, 0.2679, 0.7302], ["O", 0.4858, 0.3259, 0.9061], ["O", 0.4986, 0.869, 0.9207], ["O", 0.9961, 0.0199, 0.6195], ["O", 0.4948, 0.9803, 0.9677], ["O", 0.2257, 0.0359, 0.7286], ["Nd", 0.8781, 0.8251, 0.6488], ["Nd", 0.2281, 0.7528, 0.6492], ["O", 0.0111, 0.526, 0.9678], ["O", 0.6769, 0.3401, 0.9623], ["O", 0.0557, 0.585, 0.6968], ["O", 0.0191, 0.5141, 0.6224], ["O", 0.6455, 0.541, 0.8117], ["O", 0.7578, 0.844, 0.7863], ["O", 0.1338, 0.0596, 0.8135], ["Nd", 0.1119, 0.9099, 0.7702], ["O", 0.2289, 0.3303, 0.8361], ["Nd", 0.0469, 0.2169, 0.6509], ["O", 0.9453, 0.6175, 0.9204], ["Nd", 0.682, 0.9547, 0.8257], ["O", 0.8888, 0.5111, 0.8123], ["O", 0.6358, 0.2084, 0.672], ["Nd", 0.5551, 0.6262, 0.7763], ["O", 0.3544, 0.6911, 0.9657], ["Si", 0.4949, 0.8372, 0.9538], ["O", 0.0682, 0.3897, 0.7336], ["O", 0.7179, 0.2518, 0.8934], ["Nd", 0.9295, 0.3727, 0.9326], ["Nd", 0.3024, 0.9846, 0.8364], ["O", 0.3114, 0.1585, 0.6181], ["O", 0.8312, 0.6414, 0.6198], ["Nd", 0.4963, 0.1234, 0.9257], ["Si", 0.2228, 0.2338, 0.8091], ["O", 0.4999, 0.4816, 0.6194], ["O", 0.6884, 0.9206, 0.7388], ["O", 0.3467, 0.1618, 0.9634], ["O", 0.6439, 0.6755, 0.7223], ["O", 0.8336, 0.1743, 0.6224], ["O", 0.0637, 0.4895, 0.8844], ["O", 0.2121, 0.4461, 0.6858], ["O", 0.6728, 0.3569, 0.8458], ["O", 0.8603, 0.699, 0.9645], ["Si", 0.7165, 0.4376, 0.8132], ["Si", 0.0664, 0.4319, 0.7004], ["O", 0.1965, 0.3614, 0.6196], ["O", 0.4708, 0.9828, 0.6224], ["O", 0.6841, 0.75, 0.9126], ["O", 0.6418, 0.8403, 0.9665], ["Si", 0.1732, 0.9784, 0.6966], ["Nd", 0.6472, 0.018, 0.6554], ["O", 0.7337, 0.6182, 0.8738], ["O", 0.8224, 0.1585, 0.9643], ["O", 0.5496, 0.0678, 0.8507]]}, "structure_after_r2scan": {"lattice_angstrom": [[9.228, 5.328, 0.0], [-9.228, 5.328, 0.0], [0.0, 0.0, 46.846]], "sites_fractional": [["Si", 0.0025, 0.501, 0.5858], ["Si", 0.1607, 0.8355, 0.5852], ["Si", 0.9979, 0.0015, 0.5841], ["Si", 0.1709, 0.339, 0.5845], ["Si", 0.3386, 0.6672, 0.585], ["Si", 0.3266, 0.1665, 0.5846], ["Si", 0.5, 0.4949, 0.5844], ["Si", 0.6681, 0.829, 0.5866], ["Si", 0.4961, 0.9979, 0.5866], ["Si", 0.6612, 0.3288, 0.5853], ["Si", 0.8295, 0.6565, 0.5844], ["Si", 0.8339, 0.1673, 0.5871], ["C", 0.169, 0.6691, 0.5729], ["C", 0.3308, 0.9993, 0.5723], ["C", 0.1631, 0.1679, 0.5709], ["C", 0.3363, 0.5022, 0.5709], ["C", 0.5028, 0.8344, 0.5728], ["C", 0.4974, 0.3293, 0.5709], ["C", 0.6662, 0.6641, 0.5717], ["C", 0.8303, 0.9996, 0.5725], ["C", 0.6652, 0.1634, 0.5729], ["C", 0.8327, 0.4935, 0.5715], ["C", 0.9949, 0.8316, 0.5716], ["C", 0.9997, 0.3334, 0.5725], ["Si", 0.1672, 0.6671, 0.5318], ["Si", 0.3332, 0.9998, 0.5317], ["Si", 0.166, 0.1671, 0.531], ["Si", 0.334, 0.5005, 0.5311], ["Si", 0.5009, 0.8338, 0.5319], ["Si", 0.4997, 0.3324, 0.5312], ["Si", 0.6665, 0.6665, 0.5315], ["Si", 0.8322, 1.0, 0.5318], ["Si", 0.6665, 0.1658, 0.532], ["Si", 0.8331, 0.4982, 0.5314], ["Si", 0.9989, 0.8331, 0.5313], ["Si", 0.9993, 0.3329, 0.5318], ["C", 0.1667, 0.5, 0.5179], ["C", 0.3333, 0.8333, 0.5179], ["C", 0.1667, 1.0, 0.5179], ["C", 0.3333, 0.3333, 0.5179], ["C", 0.5, 0.6667, 0.5179], ["C", 0.5, 0.1667, 0.5179], ["C", 0.6667, 0.5, 0.5179], ["C", 0.8333, 0.8333, 0.5179], ["C", 0.6667, 1.0, 0.5179], ["C", 0.8333, 0.3333, 0.5179], ["C", 0.0, 0.6667, 0.5179], ["C", 0.0, 0.1667, 0.5179], ["Si", 0.1667, 0.5, 0.4775], ["Si", 0.3333, 0.8333, 0.4775], ["Si", 0.1667, 1.0, 0.4775], ["Si", 0.3333, 0.3333, 0.4775], ["Si", 0.5, 0.6667, 0.4775], ["Si", 0.5, 0.1667, 0.4775], ["Si", 0.6667, 0.5, 0.4775], ["Si", 0.8333, 0.8333, 0.4775], ["Si", 0.6667, 1.0, 0.4775], ["Si", 0.8333, 0.3333, 0.4775], ["Si", 0.0, 0.6667, 0.4775], ["Si", 0.0, 0.1667, 0.4775], ["C", 0.1667, 0.6667, 0.464], ["C", 0.3333, 0.0, 0.464], ["C", 0.1667, 0.1667, 0.464], ["C", 0.3333, 0.5, 0.464], ["C", 0.5, 0.8333, 0.464], ["C", 0.5, 0.3333, 0.464], ["C", 0.6667, 0.6667, 0.464], ["C", 0.8333, 0.0, 0.464], ["C", 0.6667, 0.1667, 0.464], ["C", 0.8333, 0.5, 0.464], ["C", 0.0, 0.8333, 0.464], ["C", 0.0, 0.3333, 0.464], ["Si", 0.1667, 0.6667, 0.4237], ["Si", 0.3333, 0.0, 0.4237], ["Si", 0.1667, 0.1667, 0.4237], ["Si", 0.3333, 0.5, 0.4237], ["Si", 0.5, 0.8333, 0.4237], ["Si", 0.5, 0.3333, 0.4237], ["Si", 0.6667, 0.6667, 0.4237], ["Si", 0.8333, 0.0, 0.4237], ["Si", 0.6667, 0.1667, 0.4237], ["Si", 0.8333, 0.5, 0.4237], ["Si", 0.0, 0.8333, 0.4237], ["Si", 0.0, 0.3333, 0.4237], ["C", 1.0, 0.5, 0.4104], ["C", 0.1667, 0.8333, 0.4104], ["C", 0.0, 0.0, 0.4104], ["C", 0.1667, 0.3333, 0.4104], ["C", 0.3333, 0.6667, 0.4104], ["C", 0.3333, 0.1667, 0.4104], ["C", 0.5, 0.5, 0.4104], ["C", 0.6667, 0.8333, 0.4104], ["C", 0.5, 1.0, 0.4104], ["C", 0.6667, 0.3333, 0.4104], ["C", 0.8333, 0.6667, 0.4104], ["C", 0.8333, 0.1667, 0.4104], ["Si", 1.0, 0.5, 0.37], ["Si", 0.1667, 0.8333, 0.37], ["Si", 0.0, 0.0, 0.37], ["Si", 0.1667, 0.3333, 0.37], ["Si", 0.3333, 0.6667, 0.37], ["Si", 0.3333, 0.1667, 0.37], ["Si", 0.5, 0.5, 0.37], ["Si", 0.6667, 0.8333, 0.37], ["Si", 0.5, 1.0, 0.37], ["Si", 0.6667, 0.3333, 0.37], ["Si", 0.8333, 0.6667, 0.37], ["Si", 0.8333, 0.1667, 0.37], ["C", 0.1667, 0.6667, 0.3565], ["C", 0.3333, 0.0, 0.3565], ["C", 0.1667, 0.1667, 0.3565], ["C", 0.3333, 0.5, 0.3565], ["C", 0.5, 0.8333, 0.3565], ["C", 0.5, 0.3333, 0.3565], ["C", 0.6667, 0.6667, 0.3565], ["C", 0.8333, 0.0, 0.3565], ["C", 0.6667, 0.1667, 0.3565], ["C", 0.8333, 0.5, 0.3565], ["C", 0.0, 0.8333, 0.3565], ["C", 0.0, 0.3333, 0.3565], ["H", 0.1667, 0.6667, 0.3337], ["H", 0.3333, 0.0, 0.3337], ["H", 0.1667, 0.1667, 0.3337], ["H", 0.3333, 0.5, 0.3337], ["H", 0.5, 0.8333, 0.3337], ["H", 0.5, 0.3333, 0.3337], ["H", 0.6667, 0.6667, 0.3337], ["H", 0.8333, 0.0, 0.3337], ["H", 0.6667, 0.1667, 0.3337], ["H", 0.8333, 0.5, 0.3337], ["H", 0.0, 0.8333, 0.3337], ["H", 0.0, 0.3333, 0.3337], ["Si", 0.0014, 0.5071, 0.0003], ["Si", 0.1643, 0.8307, 0.0], ["Si", 0.0064, 0.0065, 0.9998], ["Si", 0.1636, 0.3388, 0.999], ["Si", 0.3334, 0.6669, 0.0014], ["Si", 0.336, 0.1669, 0.9981], ["Si", 0.4958, 0.4971, 0.9981], ["Si", 0.6647, 0.8348, 0.0015], ["Si", 0.499, 0.9995, 0.0024], ["Si", 0.668, 0.335, 0.9973], ["Si", 0.8365, 0.6716, 0.0011], ["Si", 0.8302, 0.1643, 0.9986], ["C", 0.1687, 0.6685, 0.014], ["C", 0.331, 0.9989, 0.0127], ["C", 0.1713, 0.1729, 0.0125], ["C", 0.3332, 0.501, 0.0131], ["C", 0.4997, 0.8337, 0.015], ["C", 0.5015, 0.3336, 0.0119], ["C", 0.6654, 0.6667, 0.012], ["C", 0.8343, 0.0004, 0.0128], ["C", 0.6661, 0.1683, 0.0126], ["C", 0.8318, 0.5018, 0.0129], ["C", 0.0019, 0.8368, 0.0137], ["C", 0.9955, 0.3348, 0.0125], ["Si", 0.1673, 0.667, 0.0541], ["Si", 0.3322, 0.9997, 0.0536], ["Si", 0.1682, 0.1683, 0.0531], ["Si", 0.3332, 0.4996, 0.0535], ["Si", 0.4998, 0.8331, 0.0547], ["Si", 0.5003, 0.3333, 0.0528], ["Si", 0.6662, 0.6661, 0.0534], ["Si", 0.8337, 0.0003, 0.0535], ["Si", 0.667, 0.1678, 0.0534], ["Si", 0.832, 0.4995, 0.0535], ["Si", 0.0006, 0.834, 0.0539], ["Si", 0.9988, 0.333, 0.0531], ["C", 0.1667, 0.5, 0.0671], ["C", 0.3333, 0.8333, 0.0671], ["C", 0.1667, 1.0, 0.0671], ["C", 0.3333, 0.3333, 0.0671], ["C", 0.5, 0.6667, 0.0671], ["C", 0.5, 0.1667, 0.0671], ["C", 0.6667, 0.5, 0.0671], ["C", 0.8333, 0.8333, 0.0671], ["C", 0.6667, 1.0, 0.0671], ["C", 0.8333, 0.3333, 0.0671], ["C", 0.0, 0.6667, 0.0671], ["C", 0.0, 0.1667, 0.0671], ["Si", 0.1667, 0.5, 0.1075], ["Si", 0.3333, 0.8333, 0.1075], ["Si", 0.1667, 1.0, 0.1075], ["Si", 0.3333, 0.3333, 0.1075], ["Si", 0.5, 0.6667, 0.1075], ["Si", 0.5, 0.1667, 0.1075], ["Si", 0.6667, 0.5, 0.1075], ["Si", 0.8333, 0.8333, 0.1075], ["Si", 0.6667, 1.0, 0.1075], ["Si", 0.8333, 0.3333, 0.1075], ["Si", 0.0, 0.6667, 0.1075], ["Si", 0.0, 0.1667, 0.1075], ["C", 0.1667, 0.6667, 0.121], ["C", 0.3333, 0.0, 0.121], ["C", 0.1667, 0.1667, 0.121], ["C", 0.3333, 0.5, 0.121], ["C", 0.5, 0.8333, 0.121], ["C", 0.5, 0.3333, 0.121], ["C", 0.6667, 0.6667, 0.121], ["C", 0.8333, 0.0, 0.121], ["C", 0.6667, 0.1667, 0.121], ["C", 0.8333, 0.5, 0.121], ["C", 0.0, 0.8333, 0.121], ["C", 0.0, 0.3333, 0.121], ["Si", 0.1667, 0.6667, 0.1613], ["Si", 0.3333, 0.0, 0.1613], ["Si", 0.1667, 0.1667, 0.1613], ["Si", 0.3333, 0.5, 0.1613], ["Si", 0.5, 0.8333, 0.1613], ["Si", 0.5, 0.3333, 0.1613], ["Si", 0.6667, 0.6667, 0.1613], ["Si", 0.8333, 0.0, 0.1613], ["Si", 0.6667, 0.1667, 0.1613], ["Si", 0.8333, 0.5, 0.1613], ["Si", 0.0, 0.8333, 0.1613], ["Si", 0.0, 0.3333, 0.1613], ["C", 1.0, 0.5, 0.1746], ["C", 0.1667, 0.8333, 0.1746], ["C", 0.0, 0.0, 0.1746], ["C", 0.1667, 0.3333, 0.1746], ["C", 0.3333, 0.6667, 0.1746], ["C", 0.3333, 0.1667, 0.1746], ["C", 0.5, 0.5, 0.1746], ["C", 0.6667, 0.8333, 0.1746], ["C", 0.5, 1.0, 0.1746], ["C", 0.6667, 0.3333, 0.1746], ["C", 0.8333, 0.6667, 0.1746], ["C", 0.8333, 0.1667, 0.1746], ["Si", 1.0, 0.5, 0.215], ["Si", 0.1667, 0.8333, 0.215], ["Si", 0.0, 0.0, 0.215], ["Si", 0.1667, 0.3333, 0.215], ["Si", 0.3333, 0.6667, 0.215], ["Si", 0.3333, 0.1667, 0.215], ["Si", 0.5, 0.5, 0.215], ["Si", 0.6667, 0.8333, 0.215], ["Si", 0.5, 1.0, 0.215], ["Si", 0.6667, 0.3333, 0.215], ["Si", 0.8333, 0.6667, 0.215], ["Si", 0.8333, 0.1667, 0.215], ["C", 0.1667, 0.6667, 0.2285], ["C", 0.3333, 0.0, 0.2285], ["C", 0.1667, 0.1667, 0.2285], ["C", 0.3333, 0.5, 0.2285], ["C", 0.5, 0.8333, 0.2285], ["C", 0.5, 0.3333, 0.2285], ["C", 0.6667, 0.6667, 0.2285], ["C", 0.8333, 0.0, 0.2285], ["C", 0.6667, 0.1667, 0.2285], ["C", 0.8333, 0.5, 0.2285], ["C", 0.0, 0.8333, 0.2285], ["C", 0.0, 0.3333, 0.2285], ["H", 0.1667, 0.6667, 0.2513], ["H", 0.3333, 0.0, 0.2513], ["H", 0.1667, 0.1667, 0.2513], ["H", 0.3333, 0.5, 0.2513], ["H", 0.5, 0.8333, 0.2513], ["H", 0.5, 0.3333, 0.2513], ["H", 0.6667, 0.6667, 0.2513], ["H", 0.8333, 0.0, 0.2513], ["H", 0.6667, 0.1667, 0.2513], ["H", 0.8333, 0.5, 0.2513], ["H", 0.0, 0.8333, 0.2513], ["H", 0.0, 0.3333, 0.2513], ["O", 0.8251, 0.9219, 0.6853], ["Nd", 0.8576, 0.9764, 0.933], ["O", 0.0282, 0.8456, 0.9227], ["O", 0.1881, 0.089, 0.6802], ["O", 0.787, 0.8788, 0.8607], ["Si", 0.1307, 0.9351, 0.8955], ["O", 0.9593, 0.2841, 0.6811], ["O", 0.1462, 0.811, 0.9646], ["O", 0.675, 0.8221, 0.6224], ["Si", 0.8664, 0.9825, 0.7636], ["O", 0.835, 0.201, 0.8476], ["O", 0.2346, 0.5529, 0.7991], ["Si", 0.33, 0.7135, 0.8115], ["O", 0.3531, 0.6728, 0.6208], ["Nd", 0.9387, 0.5815, 0.867], ["O", 0.022, 0.6739, 0.7428], ["O", 0.0206, 0.0184, 0.7506], ["Nd", 0.3284, 0.6468, 0.8901], ["Nd", 0.6615, 0.5233, 0.9305], ["O", 0.3053, 0.7305, 0.8461], ["O", 0.5019, 0.3892, 0.7017], ["O", 0.1983, 0.2647, 0.782], ["Si", 0.6553, 0.5367, 0.7004], ["O", 0.4155, 0.2611, 0.8143], ["Nd", 0.4528, 0.5782, 0.6533], ["O", 0.6549, 0.3045, 0.7903], ["O", 0.5505, 0.7915, 0.6912], ["Si", 0.9979, 0.7093, 0.9457], ["O", 0.3089, 0.9254, 0.6747], ["O", 0.8075, 0.5252, 0.7035], ["O", 0.5026, 0.7685, 0.8045], ["O", 0.3023, 0.9815, 0.8971], ["Nd", 0.0458, 0.3649, 0.7786], ["O", 0.1191, 0.0793, 0.8927], ["Nd", 0.0573, 0.2638, 0.8716], ["O", 0.4905, 0.491, 0.9633], ["O", 0.1553, 0.3544, 0.9648], ["Si", 0.6956, 0.2041, 0.8614], ["O", 0.0371, 0.7825, 0.6892], ["O", 0.494, 0.4024, 0.7631], ["O", 0.1412, 0.8357, 0.6203], ["Nd", 0.4459, 0.1639, 0.6525], ["O", 0.6483, 0.3152, 0.6204], ["Nd", 0.4672, 0.4077, 0.862], ["O", 0.3756, 0.1271, 0.7668], ["Si", 0.6907, 0.7287, 0.8777], ["O", 0.6764, 0.6127, 0.6699], ["Si", 0.6976, 0.8298, 0.7082], ["Si", 0.492, 0.2741, 0.782], ["Nd", 0.2438, 0.2632, 0.9329], ["O", 0.5224, 0.6497, 0.8658], ["O", 0.2863, 0.8316, 0.7992], ["O", 0.8656, 0.1129, 0.7824], ["Si", 0.9811, 0.6354, 0.7105], ["O", 0.0819, 0.8271, 0.8674], ["O", 0.9908, 0.2034, 0.9164], ["Nd", 0.827, 0.3747, 0.6524], ["O", 0.0199, 0.0188, 0.9654], ["O", 0.2931, 0.4189, 0.8927], ["Nd", 0.2738, 0.231, 0.7326], ["O", 0.4821, 0.3185, 0.9073], ["O", 0.4845, 0.8512, 0.9197], ["O", 0.9926, 0.0061, 0.6194], ["O", 0.4946, 0.9775, 0.9668], ["O", 0.2335, 0.9876, 0.7252], ["Nd", 0.8859, 0.8076, 0.6475], ["Nd", 0.2015, 0.7109, 0.6468], ["O", 0.0064, 0.5398, 0.966], ["O", 0.6765, 0.336, 0.9615], ["O", 0.0636, 0.5552, 0.6944], ["O", 0.0148, 0.5112, 0.6213], ["O", 0.6655, 0.5349, 0.8136], ["O", 0.8061, 0.8509, 0.7877], ["O", 0.1651, 0.0277, 0.8126], ["Nd", 0.1467, 0.8941, 0.7686], ["O", 0.2211, 0.2811, 0.8384], ["Nd", 0.0779, 0.1962, 0.6501], ["O", 0.9183, 0.5836, 0.9206], ["Nd", 0.718, 0.9662, 0.8232], ["O", 0.9085, 0.5039, 0.8164], ["O", 0.647, 0.1762, 0.6722], ["Nd", 0.5974, 0.6413, 0.7775], ["O", 0.3529, 0.6881, 0.9659], ["Si", 0.4916, 0.8317, 0.9532], ["O", 0.1059, 0.3758, 0.7319], ["O", 0.7094, 0.2295, 0.8959], ["Nd", 0.9158, 0.3554, 0.9334], ["Nd", 0.307, 0.957, 0.8418], ["O", 0.3065, 0.1657, 0.6188], ["O", 0.8253, 0.6322, 0.6186], ["Nd", 0.4942, 0.1237, 0.9273], ["Si", 0.2357, 0.2019, 0.8104], ["O", 0.4992, 0.4819, 0.6186], ["O", 0.7328, 0.9163, 0.7394], ["O", 0.3469, 0.1601, 0.963], ["O", 0.6748, 0.6693, 0.7231], ["O", 0.8406, 0.1728, 0.6234], ["O", 0.0661, 0.4833, 0.8865], ["O", 0.238, 0.4427, 0.6818], ["O", 0.6851, 0.3454, 0.8477], ["O", 0.8534, 0.6862, 0.9649], ["Si", 0.7359, 0.4303, 0.8152], ["Si", 0.0926, 0.4111, 0.6986], ["O", 0.1861, 0.3605, 0.619], ["O", 0.4878, 0.994, 0.6222], ["O", 0.6952, 0.751, 0.9121], ["O", 0.642, 0.8385, 0.9654], ["Si", 0.1929, 0.9479, 0.6925], ["Nd", 0.6538, 0.9879, 0.6544], ["O", 0.7227, 0.5916, 0.8762], ["O", 0.8193, 0.151, 0.9637], ["O", 0.5573, 0.0561, 0.8496]]}, "definitions": "The barrier for holes is the channel's valence edge less the insulator's, and that for electrons is the insulator's conduction edge less the channel's. By our own rule, the glass's valence edge passes over one filled level for every 20 anions, which in oxides usually puts it 0.2 to 0.7 eV under the highest, and with nitrogen can put it further. Its conduction edge passes over up to as many empty levels that are spread over fewer than ten atoms.", "run_times": ["r²SCAN and HSE06 on the channel's crystal in our DFT code (8 atoms): 8 s on 16 vCPUs (Intel Xeon).", "melt, quench and vibrations of the glass with PET-MAD, 6 runs (100 atoms): 1,886 to 2,344 s each on 4 vCPUs (AMD EPYC).", "r²SCAN relaxation of the glass in our DFT code, 6 runs (100 atoms): 106 to 655 s each on 16 vCPUs (AMD EPYC, Intel Xeon).", "levels of the glass in our DFT code, once with HSE06 and twice with dielectric-dependent PBE0, 6 runs (100 atoms): 160 to 350 s each on 16 vCPUs (AMD EPYC, Intel Xeon).", "melt and quench of the insulator on the channel with PET-MAD, 10 runs (280 atoms): 775 to 2,357 s each on 16 vCPUs (AMD EPYC, Intel Xeon).", "r²SCAN relaxation of the stack in our DFT code, 10 runs (376 atoms): 218 to 390 s each on 16 vCPUs (AMD EPYC, Intel Xeon)."]}